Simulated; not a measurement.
{"material": "amorphous Ti₀.₉B₀.₁O₁.₉₅ on GaN", "family": "amorphous insulators on GaN and silicon carbide", "design": {"channel": "GaN", "host": "Ti", "guest": "B", "share": 0.1, "nitrogen": 0}, "what": "one periodic stack of amorphous Ti₀.₉B₀.₁O₁.₉₅ and GaN(0001), with two interfaces", "formula": "Ga120Ti34B4H18N120O83", "method": "Quenched from the melt with the learned potential PET-MAD, and partly relaxed in r²SCAN with the channel's inner planes held. The barriers use this stack's line-up, HSE06 edges for the channel, and dielectric-dependent PBE0 edges for the vibrating glass. The channel is two mirrored halves, whose backs are capped with hydrogen and face each other across a gap.", "check_against_measurements": {"summary": "Barriers for holes were compared with 18 photoemission values from three groups, mostly of simple oxides on GaN. A change of insulator within one group's values was 0.63 eV off, against 1.03 eV for predicting no change, but among the metal oxides alone it was hardly better than predicting no change. Barriers for electrons failed the same check (1.6 eV off, no better than no change), and oxynitrides, the interface's own dipole and the other properties are unchecked.", "properties": {"barrier for holes": {"bar": "missed, with an error in a change of 0.63 eV, where 0.5 was allowed and predicting no change gives 1.03", "least_change_taken_as_resolved": "0.65 eV"}}, "failed": {"barrier for electrons": "an error in a change of 1.63 eV, against a bar of 0.50 and 1.60 for predicting no change"}}, "known_limit": "Against 12 measured cases on GaN and SiC, ten of this method's conduction edges were within about 0.8 eV, as often high as low. MgO's was about 3 eV too low, and that of an oxide of Al and Ti 1.5 eV too high. So a change in the barrier for electrons between insulators was no better than predicting none.", "caveats": ["By our own rule, a cell is partly crystallised if its cations' strongest Bragg peak is over half a perfect crystal's. Glassy ones have 0.15 to 0.4 of it, and some lie between.", "The hybrid's gaps of these glasses can miss those of real films by about 2 eV either way. Silica's is 9.9 eV against a measured 8.9 (Afanas'ev and Stesmans, 2000), and MgO's barriers on GaN are 2.3 eV for holes and 0.1 for electrons, against a measured 1.2 and 2.8 (Supardan and colleagues, 2019)."], "against_photoemission": "This very pair wasn't compared. In the check's TiO₂ on GaN, the insulator's conduction edge over the channel's valence edge is 0.53 eV above one group's measured value, and the barrier for holes is 0.34 eV above one group's measured value. This design may miss by another amount.", "quench_ps": 14.1, "partly_crystallised": false, "strongest_bragg_peak_of_the_cations": 0.407, "barriers_ev": {"electrons": 0.567, "holes": 0.946}, "r2scan_gap_at_one_k_point_ev": 2.363, "largest_force_left_ev_angstrom": 0.113, "structure_from_learned_potential": {"lattice_angstrom": [[9.567, 5.524, 0.0], [-9.567, 5.524, 0.0], [0.0, 0.0, 45.529]], "sites_fractional": [["Ga", 0.9885, 0.4958, 0.6165], ["Ga", 0.1588, 0.8319, 0.6119], ["Ga", 0.9973, 0.9965, 0.6156], ["Ga", 0.1613, 0.3347, 0.6158], ["Ga", 0.3304, 0.6694, 0.6146], ["Ga", 0.3321, 0.1673, 0.6164], ["Ga", 0.4925, 0.4975, 0.617], ["Ga", 0.669, 0.8376, 0.6175], ["Ga", 0.4917, 0.9988, 0.6179], ["Ga", 0.6619, 0.3378, 0.6151], ["Ga", 0.8312, 0.6659, 0.6153], ["Ga", 0.8323, 0.1665, 0.616], ["N", 0.1597, 0.6615, 0.6019], ["N", 0.3293, 0.0004, 0.6014], ["N", 0.1642, 0.1679, 0.6034], ["N", 0.3296, 0.5018, 0.6021], ["N", 0.5002, 0.8363, 0.6031], ["N", 0.4945, 0.3346, 0.6011], ["N", 0.6613, 0.6656, 0.6039], ["N", 0.8333, 0.0012, 0.6015], ["N", 0.6612, 0.1661, 0.6044], ["N", 0.8287, 0.5003, 0.6006], ["N", 0.9932, 0.8313, 0.5998], ["N", 0.9959, 0.3339, 0.6015], ["Ga", 0.1653, 0.6648, 0.5589], ["Ga", 0.3339, 0.001, 0.5589], ["Ga", 0.1666, 0.1668, 0.5597], ["Ga", 0.3332, 0.5, 0.5592], ["Ga", 0.5009, 0.8344, 0.5597], ["Ga", 0.4993, 0.3338, 0.5589], ["Ga", 0.6658, 0.6665, 0.56], ["Ga", 0.8335, 0.0001, 0.5592], ["Ga", 0.6659, 0.1664, 0.5601], ["Ga", 0.8332, 0.5003, 0.5586], ["Ga", 0.9985, 0.8331, 0.558], ["Ga", 0.9995, 0.3335, 0.5591], ["N", 0.0, 0.5, 0.5452], ["N", 0.1667, 0.8333, 0.5452], ["N", 0.0, 0.0, 0.5452], ["N", 0.1667, 0.3333, 0.5452], ["N", 0.3333, 0.6667, 0.5452], ["N", 0.3333, 0.1667, 0.5452], ["N", 0.5, 0.5, 0.5452], ["N", 0.6667, 0.8333, 0.5452], ["N", 0.5, 0.0, 0.5452], ["N", 0.6667, 0.3333, 0.5452], ["N", 0.8333, 0.6667, 0.5452], ["N", 0.8333, 0.1667, 0.5452], ["Ga", 0.0, 0.5, 0.5022], ["Ga", 0.1667, 0.8333, 0.5022], ["Ga", 0.0, 0.0, 0.5022], ["Ga", 0.1667, 0.3333, 0.5022], ["Ga", 0.3333, 0.6667, 0.5022], ["Ga", 0.3333, 0.1667, 0.5022], ["Ga", 0.5, 0.5, 0.5022], ["Ga", 0.6667, 0.8333, 0.5022], ["Ga", 0.5, 0.0, 0.5022], ["Ga", 0.6667, 0.3333, 0.5022], ["Ga", 0.8333, 0.6667, 0.5022], ["Ga", 0.8333, 0.1667, 0.5022], ["N", 0.1667, 0.6667, 0.4881], ["N", 0.3333, 1.0, 0.4881], ["N", 0.1667, 0.1667, 0.4881], ["N", 0.3333, 0.5, 0.4881], ["N", 0.5, 0.8333, 0.4881], ["N", 0.5, 0.3333, 0.4881], ["N", 0.6667, 0.6667, 0.4881], ["N", 0.8333, 1.0, 0.4881], ["N", 0.6667, 0.1667, 0.4881], ["N", 0.8333, 0.5, 0.4881], ["N", 0.0, 0.8333, 0.4881], ["N", 1.0, 0.3333, 0.4881], ["Ga", 0.1667, 0.6667, 0.4451], ["Ga", 0.3333, 1.0, 0.4451], ["Ga", 0.1667, 0.1667, 0.4451], ["Ga", 0.3333, 0.5, 0.4451], ["Ga", 0.5, 0.8333, 0.4451], ["Ga", 0.5, 0.3333, 0.4451], ["Ga", 0.6667, 0.6667, 0.4451], ["Ga", 0.8333, 1.0, 0.4451], ["Ga", 0.6667, 0.1667, 0.4451], ["Ga", 0.8333, 0.5, 0.4451], ["Ga", 0.0, 0.8333, 0.4451], ["Ga", 1.0, 0.3333, 0.4451], ["N", 0.0, 0.5, 0.4311], ["N", 0.1667, 0.8333, 0.4311], ["N", 0.0, 0.0, 0.4311], ["N", 0.1667, 0.3333, 0.4311], ["N", 0.3333, 0.6667, 0.4311], ["N", 0.3333, 0.1667, 0.4311], ["N", 0.5, 0.5, 0.4311], ["N", 0.6667, 0.8333, 0.4311], ["N", 0.5, 0.0, 0.4311], ["N", 0.6667, 0.3333, 0.4311], ["N", 0.8333, 0.6667, 0.4311], ["N", 0.8333, 0.1667, 0.4311], ["Ga", 0.0, 0.5, 0.3881], ["Ga", 0.1667, 0.8333, 0.3881], ["Ga", 0.0, 0.0, 0.3881], ["Ga", 0.1667, 0.3333, 0.3881], ["Ga", 0.3333, 0.6667, 0.3881], ["Ga", 0.3333, 0.1667, 0.3881], ["Ga", 0.5, 0.5, 0.3881], ["Ga", 0.6667, 0.8333, 0.3881], ["Ga", 0.5, 0.0, 0.3881], ["Ga", 0.6667, 0.3333, 0.3881], ["Ga", 0.8333, 0.6667, 0.3881], ["Ga", 0.8333, 0.1667, 0.3881], ["N", 0.1667, 0.6667, 0.374], ["N", 0.3333, 1.0, 0.374], ["N", 0.1667, 0.1667, 0.374], ["N", 0.3333, 0.5, 0.374], ["N", 0.5, 0.8333, 0.374], ["N", 0.5, 0.3333, 0.374], ["N", 0.6667, 0.6667, 0.374], ["N", 0.8333, 1.0, 0.374], ["N", 0.6667, 0.1667, 0.374], ["N", 0.8333, 0.5, 0.374], ["N", 0.0, 0.8333, 0.374], ["N", 1.0, 0.3333, 0.374], ["H", 0.3333, 1.0, 0.3516], ["H", 0.1667, 0.1667, 0.3516], ["H", 0.3333, 0.5, 0.3516], ["H", 0.5, 0.8333, 0.3516], ["H", 0.6667, 0.6667, 0.3516], ["H", 0.6667, 0.1667, 0.3516], ["H", 0.8333, 0.5, 0.3516], ["H", 0.0, 0.8333, 0.3516], ["H", 1.0, 0.3333, 0.3516], ["Ga", 0.0062, 0.5035, 0.0015], ["Ga", 0.1682, 0.8333, 0.9997], ["Ga", 0.0058, 0.0028, 0.0009], ["Ga", 0.1688, 0.3352, 0.0008], ["Ga", 0.3389, 0.6732, 0.0006], ["Ga", 0.3388, 0.1728, 0.0007], ["Ga", 0.5086, 0.5043, 0.9997], ["Ga", 0.6681, 0.8336, 0.9996], ["Ga", 0.5079, 0.0042, 0.9997], ["Ga", 0.6696, 0.3357, 0.0016], ["Ga", 0.8374, 0.6718, 0.0009], ["Ga", 0.838, 0.1745, 0.0011], ["N", 0.1719, 0.6709, 0.0152], ["N", 0.3375, 0.0027, 0.0123], ["N", 0.1707, 0.1701, 0.0149], ["N", 0.3384, 0.5034, 0.0125], ["N", 0.5053, 0.838, 0.0148], ["N", 0.5033, 0.337, 0.0152], ["N", 0.6711, 0.6708, 0.015], ["N", 0.8366, 0.0031, 0.0125], ["N", 0.6692, 0.1692, 0.0155], ["N", 0.838, 0.5041, 0.0137], ["N", 0.0047, 0.8367, 0.015], ["N", 0.0061, 0.3376, 0.0157], ["Ga", 0.1676, 0.6675, 0.0573], ["Ga", 0.334, 0.0001, 0.0562], ["Ga", 0.1672, 0.1671, 0.0573], ["Ga", 0.3343, 0.5005, 0.0564], ["Ga", 0.501, 0.8342, 0.0571], ["Ga", 0.5003, 0.334, 0.0574], ["Ga", 0.6671, 0.6672, 0.0572], ["Ga", 0.8334, 0.0001, 0.0564], ["Ga", 0.6667, 0.1666, 0.0575], ["Ga", 0.834, 0.5007, 0.057], ["Ga", 0.0008, 0.8337, 0.0573], ["Ga", 0.0009, 0.3338, 0.0577], ["N", 0.0, 0.5, 0.0711], ["N", 0.1667, 0.8333, 0.0711], ["N", 0.0, 0.0, 0.0711], ["N", 0.1667, 0.3333, 0.0711], ["N", 0.3333, 0.6667, 0.0711], ["N", 0.3333, 0.1667, 0.0711], ["N", 0.5, 0.5, 0.0711], ["N", 0.6667, 0.8333, 0.0711], ["N", 0.5, 0.0, 0.0711], ["N", 0.6667, 0.3333, 0.0711], ["N", 0.8333, 0.6667, 0.0711], ["N", 0.8333, 0.1667, 0.0711], ["Ga", 0.0, 0.5, 0.1141], ["Ga", 0.1667, 0.8333, 0.1141], ["Ga", 0.0, 0.0, 0.1141], ["Ga", 0.1667, 0.3333, 0.1141], ["Ga", 0.3333, 0.6667, 0.1141], ["Ga", 0.3333, 0.1667, 0.1141], ["Ga", 0.5, 0.5, 0.1141], ["Ga", 0.6667, 0.8333, 0.1141], ["Ga", 0.5, 0.0, 0.1141], ["Ga", 0.6667, 0.3333, 0.1141], ["Ga", 0.8333, 0.6667, 0.1141], ["Ga", 0.8333, 0.1667, 0.1141], ["N", 0.1667, 0.6667, 0.1282], ["N", 0.3333, 1.0, 0.1282], ["N", 0.1667, 0.1667, 0.1282], ["N", 0.3333, 0.5, 0.1282], ["N", 0.5, 0.8333, 0.1282], ["N", 0.5, 0.3333, 0.1282], ["N", 0.6667, 0.6667, 0.1282], ["N", 0.8333, 1.0, 0.1282], ["N", 0.6667, 0.1667, 0.1282], ["N", 0.8333, 0.5, 0.1282], ["N", 0.0, 0.8333, 0.1282], ["N", 1.0, 0.3333, 0.1282], ["Ga", 0.1667, 0.6667, 0.1711], ["Ga", 0.3333, 1.0, 0.1711], ["Ga", 0.1667, 0.1667, 0.1711], ["Ga", 0.3333, 0.5, 0.1711], ["Ga", 0.5, 0.8333, 0.1711], ["Ga", 0.5, 0.3333, 0.1711], ["Ga", 0.6667, 0.6667, 0.1711], ["Ga", 0.8333, 1.0, 0.1711], ["Ga", 0.6667, 0.1667, 0.1711], ["Ga", 0.8333, 0.5, 0.1711], ["Ga", 0.0, 0.8333, 0.1711], ["Ga", 1.0, 0.3333, 0.1711], ["N", 0.0, 0.5, 0.1852], ["N", 0.1667, 0.8333, 0.1852], ["N", 0.0, 0.0, 0.1852], ["N", 0.1667, 0.3333, 0.1852], ["N", 0.3333, 0.6667, 0.1852], ["N", 0.3333, 0.1667, 0.1852], ["N", 0.5, 0.5, 0.1852], ["N", 0.6667, 0.8333, 0.1852], ["N", 0.5, 0.0, 0.1852], ["N", 0.6667, 0.3333, 0.1852], ["N", 0.8333, 0.6667, 0.1852], ["N", 0.8333, 0.1667, 0.1852], ["Ga", 0.0, 0.5, 0.2282], ["Ga", 0.1667, 0.8333, 0.2282], ["Ga", 0.0, 0.0, 0.2282], ["Ga", 0.1667, 0.3333, 0.2282], ["Ga", 0.3333, 0.6667, 0.2282], ["Ga", 0.3333, 0.1667, 0.2282], ["Ga", 0.5, 0.5, 0.2282], ["Ga", 0.6667, 0.8333, 0.2282], ["Ga", 0.5, 0.0, 0.2282], ["Ga", 0.6667, 0.3333, 0.2282], ["Ga", 0.8333, 0.6667, 0.2282], ["Ga", 0.8333, 0.1667, 0.2282], ["N", 0.1667, 0.6667, 0.2422], ["N", 0.3333, 1.0, 0.2422], ["N", 0.1667, 0.1667, 0.2422], ["N", 0.3333, 0.5, 0.2422], ["N", 0.5, 0.8333, 0.2422], ["N", 0.5, 0.3333, 0.2422], ["N", 0.6667, 0.6667, 0.2422], ["N", 0.8333, 1.0, 0.2422], ["N", 0.6667, 0.1667, 0.2422], ["N", 0.8333, 0.5, 0.2422], ["N", 0.0, 0.8333, 0.2422], ["N", 1.0, 0.3333, 0.2422], ["H", 0.3333, 1.0, 0.2646], ["H", 0.1667, 0.1667, 0.2646], ["H", 0.3333, 0.5, 0.2646], ["H", 0.5, 0.8333, 0.2646], ["H", 0.6667, 0.6667, 0.2646], ["H", 0.6667, 0.1667, 0.2646], ["H", 0.8333, 0.5, 0.2646], ["H", 0.0, 0.8333, 0.2646], ["H", 1.0, 0.3333, 0.2646], ["O", 0.8583, 0.6635, 0.6557], ["O", 0.9989, 0.9606, 0.6552], ["O", 0.0404, 0.19, 0.9083], ["O", 0.5482, 0.958, 0.7586], ["O", 0.6902, 0.0322, 0.9148], ["O", 0.1073, 0.5028, 0.8122], ["Ti", 0.822, 0.0106, 0.6813], ["O", 0.8509, 0.8009, 0.9134], ["O", 0.67, 0.7416, 0.8536], ["O", 0.0461, 0.0083, 0.9608], ["Ti", 0.705, 0.4892, 0.8362], ["O", 0.3572, 0.8158, 0.9146], ["Ti", 0.2824, 0.5478, 0.8257], ["O", 0.2211, 0.0479, 0.7958], ["O", 0.9937, 0.5107, 0.8626], ["Ti", 0.538, 0.8661, 0.7922], ["Ti", 0.9885, 0.3451, 0.6812], ["O", 0.439, 0.9682, 0.6579], ["Ti", 0.1837, 0.1755, 0.9394], ["Ti", 0.3948, 0.0974, 0.8089], ["Ti", 0.8541, 0.134, 0.8921], ["O", 0.368, 0.1874, 0.6561], ["O", 0.6413, 0.5161, 0.9121], ["O", 0.7563, 0.3764, 0.7533], ["O", 0.8955, 0.0023, 0.8702], ["O", 0.8723, 0.6573, 0.7063], ["O", 0.1547, 0.3677, 0.6561], ["O", 0.6689, 0.5653, 0.8064], ["O", 0.4453, 0.4751, 0.6578], ["Ti", 0.0249, 0.0983, 0.7313], ["O", 0.0545, 0.718, 0.91], ["O", 0.8456, 0.7092, 0.961], ["O", 0.1402, 0.814, 0.652], ["O", 0.1393, 0.803, 0.9596], ["O", 0.3652, 0.5112, 0.7133], ["O", 0.9814, 0.1997, 0.7034], ["Ti", 0.6812, 0.6752, 0.9335], ["Ti", 0.5159, 0.8517, 0.935], ["Ti", 0.9289, 0.3688, 0.834], ["O", 0.9254, 0.9422, 0.7065], ["O", 0.3408, 0.2093, 0.9605], ["O", 0.3079, 0.4723, 0.7954], ["Ti", 0.7905, 0.485, 0.6814], ["O", 0.5499, 0.0132, 0.9594], ["Ti", 0.8796, 0.0645, 0.7994], ["O", 0.1542, 0.5193, 0.9158], ["O", 0.5246, 0.4464, 0.754], ["O", 0.3363, 0.2869, 0.7099], ["Ti", 0.1852, 0.7557, 0.7381], ["Ti", 0.5721, 0.3083, 0.7466], ["O", 0.144, 0.8241, 0.7025], ["Ti", 0.6314, 0.6126, 0.7707], ["O", 0.223, 0.6216, 0.7564], ["Ti", 0.2921, 0.826, 0.6742], ["O", 0.4171, 0.9418, 0.8077], ["O", 0.8641, 0.3839, 0.7078], ["Ti", 0.0262, 0.3688, 0.9375], ["O", 0.9068, 0.9213, 0.8143], ["B", 0.8664, 0.3806, 0.7387], ["O", 0.3557, 0.3137, 0.9116], ["O", 0.3626, 0.5234, 0.8626], ["Ti", 0.0364, 0.6883, 0.8698], ["Ti", 0.5337, 0.9952, 0.7217], ["O", 0.139, 0.0398, 0.7471], ["Ti", 0.5191, 0.7276, 0.8687], ["Ti", 0.6881, 0.1888, 0.9362], ["Ti", 0.3768, 0.3633, 0.8726], ["O", 0.0499, 0.8959, 0.8628], ["Ti", 0.9936, 0.8211, 0.6782], ["O", 0.3648, 0.8282, 0.712], ["O", 0.8492, 0.23, 0.9631], ["O", 0.8482, 0.2191, 0.8597], ["O", 0.1413, 0.3057, 0.9596], ["O", 0.2142, 0.7708, 0.856], ["O", 0.9263, 0.4489, 0.6556], ["O", 0.6486, 0.3158, 0.9618], ["O", 0.6906, 0.0152, 0.7044], ["O", 0.638, 0.8024, 0.9594], ["O", 0.8652, 0.1696, 0.6558], ["B", 0.889, 0.6721, 0.7365], ["O", 0.9998, 0.667, 0.7484], ["O", 0.534, 0.3896, 0.8551], ["O", 0.3259, 0.6824, 0.6567], ["O", 0.2463, 0.908, 0.7604], ["O", 0.973, 0.242, 0.8104], ["O", 0.4001, 0.0745, 0.8491], ["O", 0.8572, 0.652, 0.8524], ["O", 0.5318, 0.8982, 0.8687], ["O", 0.6492, 0.385, 0.6536], ["O", 0.193, 0.3269, 0.7442], ["O", 0.1378, 0.5068, 0.6962], ["Ti", 0.2909, 0.5204, 0.6782], ["O", 0.222, 0.2137, 0.8584], ["Ti", 0.0862, 0.0648, 0.8792], ["Ti", 0.0016, 0.834, 0.9359], ["O", 0.6967, 0.9923, 0.809], ["O", 0.5535, 0.7233, 0.9092], ["O", 0.5781, 0.2334, 0.9134], ["O", 0.0471, 0.514, 0.962], ["O", 0.9052, 0.0681, 0.7601], ["Ti", 0.1472, 0.4494, 0.7698], ["B", 0.3028, 0.3755, 0.7245], ["B", 0.1984, 0.999, 0.7674], ["O", 0.1458, 0.0217, 0.9134], ["O", 0.4203, 0.7331, 0.8266], ["O", 0.3517, 0.715, 0.9609], ["O", 0.8005, 0.6954, 0.7527], ["O", 0.553, 0.5117, 0.9605], ["O", 0.5673, 0.7332, 0.7761], ["Ti", 0.8651, 0.8374, 0.8487], ["O", 0.6298, 0.4111, 0.7048], ["O", 0.5125, 0.1473, 0.7239], ["Ti", 0.5356, 0.3545, 0.9332], ["O", 0.7808, 0.3856, 0.8232], ["Ti", 0.1973, 0.6856, 0.9343], ["Ti", 0.3917, 0.9049, 0.8488], ["Ti", 0.4652, 0.3371, 0.6782], ["O", 0.9711, 0.3789, 0.7538], ["O", 0.8659, 0.2952, 0.9133], ["O", 0.5123, 0.2288, 0.7842], ["O", 0.7078, 0.8739, 0.6568]]}, "structure_after_r2scan": {"lattice_angstrom": [[9.567, 5.524, 0.0], [-9.567, 5.524, 0.0], [0.0, 0.0, 45.529]], "sites_fractional": [["Ga", 0.9895, 0.4944, 0.6164], ["Ga", 0.1595, 0.832, 0.6126], ["Ga", 0.9974, 0.996, 0.6158], ["Ga", 0.1627, 0.3343, 0.6156], ["Ga", 0.3305, 0.6685, 0.615], ["Ga", 0.334, 0.167, 0.6162], ["Ga", 0.4935, 0.497, 0.617], ["Ga", 0.6688, 0.8357, 0.6167], ["Ga", 0.4928, 0.9982, 0.6176], ["Ga", 0.6632, 0.3381, 0.6148], ["Ga", 0.8322, 0.6655, 0.6162], ["Ga", 0.8332, 0.1652, 0.6157], ["N", 0.1603, 0.6619, 0.6022], ["N", 0.33, 0.9994, 0.6014], ["N", 0.1652, 0.1671, 0.6034], ["N", 0.3305, 0.5019, 0.6021], ["N", 0.4999, 0.835, 0.6029], ["N", 0.4956, 0.3346, 0.6008], ["N", 0.6627, 0.6643, 0.6037], ["N", 0.8336, 0.0002, 0.6011], ["N", 0.6624, 0.1661, 0.6043], ["N", 0.8307, 0.5011, 0.6007], ["N", 0.9938, 0.8308, 0.6002], ["N", 0.9969, 0.3332, 0.6014], ["Ga", 0.1653, 0.665, 0.5592], ["Ga", 0.3337, 0.0007, 0.5589], ["Ga", 0.1666, 0.1666, 0.5598], ["Ga", 0.3334, 0.5002, 0.5592], ["Ga", 0.5006, 0.8341, 0.5597], ["Ga", 0.4994, 0.3339, 0.5588], ["Ga", 0.6662, 0.6661, 0.5601], ["Ga", 0.8336, 0.0, 0.559], ["Ga", 0.666, 0.1664, 0.56], ["Ga", 0.8335, 0.5007, 0.5587], ["Ga", 0.9985, 0.8329, 0.5583], ["Ga", 0.9997, 0.3336, 0.5591], ["N", 0.0, 0.5, 0.5452], ["N", 0.1667, 0.8333, 0.5452], ["N", 0.0, 0.0, 0.5452], ["N", 0.1667, 0.3333, 0.5452], ["N", 0.3333, 0.6667, 0.5452], ["N", 0.3333, 0.1667, 0.5452], ["N", 0.5, 0.5, 0.5452], ["N", 0.6667, 0.8333, 0.5452], ["N", 0.5, 0.0, 0.5452], ["N", 0.6667, 0.3333, 0.5452], ["N", 0.8333, 0.6667, 0.5452], ["N", 0.8333, 0.1667, 0.5452], ["Ga", 0.0, 0.5, 0.5022], ["Ga", 0.1667, 0.8333, 0.5022], ["Ga", 0.0, 0.0, 0.5022], ["Ga", 0.1667, 0.3333, 0.5022], ["Ga", 0.3333, 0.6667, 0.5022], ["Ga", 0.3333, 0.1667, 0.5022], ["Ga", 0.5, 0.5, 0.5022], ["Ga", 0.6667, 0.8333, 0.5022], ["Ga", 0.5, 0.0, 0.5022], ["Ga", 0.6667, 0.3333, 0.5022], ["Ga", 0.8333, 0.6667, 0.5022], ["Ga", 0.8333, 0.1667, 0.5022], ["N", 0.1667, 0.6667, 0.4881], ["N", 0.3333, 1.0, 0.4881], ["N", 0.1667, 0.1667, 0.4881], ["N", 0.3333, 0.5, 0.4881], ["N", 0.5, 0.8333, 0.4881], ["N", 0.5, 0.3333, 0.4881], ["N", 0.6667, 0.6667, 0.4881], ["N", 0.8333, 1.0, 0.4881], ["N", 0.6667, 0.1667, 0.4881], ["N", 0.8333, 0.5, 0.4881], ["N", 0.0, 0.8333, 0.4881], ["N", 1.0, 0.3333, 0.4881], ["Ga", 0.1667, 0.6667, 0.4451], ["Ga", 0.3333, 1.0, 0.4451], ["Ga", 0.1667, 0.1667, 0.4451], ["Ga", 0.3333, 0.5, 0.4451], ["Ga", 0.5, 0.8333, 0.4451], ["Ga", 0.5, 0.3333, 0.4451], ["Ga", 0.6667, 0.6667, 0.4451], ["Ga", 0.8333, 1.0, 0.4451], ["Ga", 0.6667, 0.1667, 0.4451], ["Ga", 0.8333, 0.5, 0.4451], ["Ga", 0.0, 0.8333, 0.4451], ["Ga", 1.0, 0.3333, 0.4451], ["N", 0.0, 0.5, 0.4311], ["N", 0.1667, 0.8333, 0.4311], ["N", 0.0, 0.0, 0.4311], ["N", 0.1667, 0.3333, 0.4311], ["N", 0.3333, 0.6667, 0.4311], ["N", 0.3333, 0.1667, 0.4311], ["N", 0.5, 0.5, 0.4311], ["N", 0.6667, 0.8333, 0.4311], ["N", 0.5, 0.0, 0.4311], ["N", 0.6667, 0.3333, 0.4311], ["N", 0.8333, 0.6667, 0.4311], ["N", 0.8333, 0.1667, 0.4311], ["Ga", 0.0, 0.5, 0.3881], ["Ga", 0.1667, 0.8333, 0.3881], ["Ga", 0.0, 0.0, 0.3881], ["Ga", 0.1667, 0.3333, 0.3881], ["Ga", 0.3333, 0.6667, 0.3881], ["Ga", 0.3333, 0.1667, 0.3881], ["Ga", 0.5, 0.5, 0.3881], ["Ga", 0.6667, 0.8333, 0.3881], ["Ga", 0.5, 0.0, 0.3881], ["Ga", 0.6667, 0.3333, 0.3881], ["Ga", 0.8333, 0.6667, 0.3881], ["Ga", 0.8333, 0.1667, 0.3881], ["N", 0.1667, 0.6667, 0.374], ["N", 0.3333, 1.0, 0.374], ["N", 0.1667, 0.1667, 0.374], ["N", 0.3333, 0.5, 0.374], ["N", 0.5, 0.8333, 0.374], ["N", 0.5, 0.3333, 0.374], ["N", 0.6667, 0.6667, 0.374], ["N", 0.8333, 1.0, 0.374], ["N", 0.6667, 0.1667, 0.374], ["N", 0.8333, 0.5, 0.374], ["N", 0.0, 0.8333, 0.374], ["N", 1.0, 0.3333, 0.374], ["H", 0.3333, 1.0, 0.3516], ["H", 0.1667, 0.1667, 0.3516], ["H", 0.3333, 0.5, 0.3516], ["H", 0.5, 0.8333, 0.3516], ["H", 0.6667, 0.6667, 0.3516], ["H", 0.6667, 0.1667, 0.3516], ["H", 0.8333, 0.5, 0.3516], ["H", 0.0, 0.8333, 0.3516], ["H", 1.0, 0.3333, 0.3516], ["Ga", 0.0049, 0.5002, 0.0014], ["Ga", 0.1666, 0.8295, 0.9993], ["Ga", 0.0044, 0.999, 0.0008], ["Ga", 0.1671, 0.331, 0.0004], ["Ga", 0.3376, 0.6697, 0.0007], ["Ga", 0.3374, 0.1694, 0.0008], ["Ga", 0.5075, 0.5008, 0.9996], ["Ga", 0.6666, 0.8298, 0.9993], ["Ga", 0.5067, 0.0007, 0.9995], ["Ga", 0.6683, 0.3321, 0.0014], ["Ga", 0.836, 0.6688, 0.0008], ["Ga", 0.8365, 0.171, 0.0013], ["N", 0.1707, 0.6677, 0.015], ["N", 0.3362, 0.9992, 0.0121], ["N", 0.1694, 0.1668, 0.0148], ["N", 0.337, 0.4996, 0.0124], ["N", 0.5043, 0.8349, 0.0146], ["N", 0.5025, 0.3338, 0.0151], ["N", 0.6699, 0.6676, 0.0149], ["N", 0.8354, 0.9996, 0.0125], ["N", 0.6679, 0.166, 0.0154], ["N", 0.8368, 0.5011, 0.0135], ["N", 0.0038, 0.8334, 0.0149], ["N", 0.0052, 0.3347, 0.0156], ["Ga", 0.1674, 0.6672, 0.0572], ["Ga", 0.3338, 0.9996, 0.0561], ["Ga", 0.167, 0.1669, 0.0573], ["Ga", 0.3339, 0.4999, 0.0563], ["Ga", 0.5009, 0.8339, 0.057], ["Ga", 0.5002, 0.3337, 0.0573], ["Ga", 0.667, 0.667, 0.0571], ["Ga", 0.8332, 0.9995, 0.0563], ["Ga", 0.6663, 0.1662, 0.0574], ["Ga", 0.8338, 0.5003, 0.0569], ["Ga", 0.0007, 0.8333, 0.0572], ["Ga", 0.0009, 0.3336, 0.0576], ["N", 0.0, 0.5, 0.0711], ["N", 0.1667, 0.8333, 0.0711], ["N", 0.0, 0.0, 0.0711], ["N", 0.1667, 0.3333, 0.0711], ["N", 0.3333, 0.6667, 0.0711], ["N", 0.3333, 0.1667, 0.0711], ["N", 0.5, 0.5, 0.0711], ["N", 0.6667, 0.8333, 0.0711], ["N", 0.5, 0.0, 0.0711], ["N", 0.6667, 0.3333, 0.0711], ["N", 0.8333, 0.6667, 0.0711], ["N", 0.8333, 0.1667, 0.0711], ["Ga", 0.0, 0.5, 0.1141], ["Ga", 0.1667, 0.8333, 0.1141], ["Ga", 0.0, 0.0, 0.1141], ["Ga", 0.1667, 0.3333, 0.1141], ["Ga", 0.3333, 0.6667, 0.1141], ["Ga", 0.3333, 0.1667, 0.1141], ["Ga", 0.5, 0.5, 0.1141], ["Ga", 0.6667, 0.8333, 0.1141], ["Ga", 0.5, 0.0, 0.1141], ["Ga", 0.6667, 0.3333, 0.1141], ["Ga", 0.8333, 0.6667, 0.1141], ["Ga", 0.8333, 0.1667, 0.1141], ["N", 0.1667, 0.6667, 0.1282], ["N", 0.3333, 1.0, 0.1282], ["N", 0.1667, 0.1667, 0.1282], ["N", 0.3333, 0.5, 0.1282], ["N", 0.5, 0.8333, 0.1282], ["N", 0.5, 0.3333, 0.1282], ["N", 0.6667, 0.6667, 0.1282], ["N", 0.8333, 1.0, 0.1282], ["N", 0.6667, 0.1667, 0.1282], ["N", 0.8333, 0.5, 0.1282], ["N", 0.0, 0.8333, 0.1282], ["N", 1.0, 0.3333, 0.1282], ["Ga", 0.1667, 0.6667, 0.1711], ["Ga", 0.3333, 1.0, 0.1711], ["Ga", 0.1667, 0.1667, 0.1711], ["Ga", 0.3333, 0.5, 0.1711], ["Ga", 0.5, 0.8333, 0.1711], ["Ga", 0.5, 0.3333, 0.1711], ["Ga", 0.6667, 0.6667, 0.1711], ["Ga", 0.8333, 1.0, 0.1711], ["Ga", 0.6667, 0.1667, 0.1711], ["Ga", 0.8333, 0.5, 0.1711], ["Ga", 0.0, 0.8333, 0.1711], ["Ga", 1.0, 0.3333, 0.1711], ["N", 0.0, 0.5, 0.1852], ["N", 0.1667, 0.8333, 0.1852], ["N", 0.0, 0.0, 0.1852], ["N", 0.1667, 0.3333, 0.1852], ["N", 0.3333, 0.6667, 0.1852], ["N", 0.3333, 0.1667, 0.1852], ["N", 0.5, 0.5, 0.1852], ["N", 0.6667, 0.8333, 0.1852], ["N", 0.5, 0.0, 0.1852], ["N", 0.6667, 0.3333, 0.1852], ["N", 0.8333, 0.6667, 0.1852], ["N", 0.8333, 0.1667, 0.1852], ["Ga", 0.0, 0.5, 0.2282], ["Ga", 0.1667, 0.8333, 0.2282], ["Ga", 0.0, 0.0, 0.2282], ["Ga", 0.1667, 0.3333, 0.2282], ["Ga", 0.3333, 0.6667, 0.2282], ["Ga", 0.3333, 0.1667, 0.2282], ["Ga", 0.5, 0.5, 0.2282], ["Ga", 0.6667, 0.8333, 0.2282], ["Ga", 0.5, 0.0, 0.2282], ["Ga", 0.6667, 0.3333, 0.2282], ["Ga", 0.8333, 0.6667, 0.2282], ["Ga", 0.8333, 0.1667, 0.2282], ["N", 0.1667, 0.6667, 0.2422], ["N", 0.3333, 1.0, 0.2422], ["N", 0.1667, 0.1667, 0.2422], ["N", 0.3333, 0.5, 0.2422], ["N", 0.5, 0.8333, 0.2422], ["N", 0.5, 0.3333, 0.2422], ["N", 0.6667, 0.6667, 0.2422], ["N", 0.8333, 1.0, 0.2422], ["N", 0.6667, 0.1667, 0.2422], ["N", 0.8333, 0.5, 0.2422], ["N", 0.0, 0.8333, 0.2422], ["N", 1.0, 0.3333, 0.2422], ["H", 0.3333, 1.0, 0.2646], ["H", 0.1667, 0.1667, 0.2646], ["H", 0.3333, 0.5, 0.2646], ["H", 0.5, 0.8333, 0.2646], ["H", 0.6667, 0.6667, 0.2646], ["H", 0.6667, 0.1667, 0.2646], ["H", 0.8333, 0.5, 0.2646], ["H", 0.0, 0.8333, 0.2646], ["H", 1.0, 0.3333, 0.2646], ["O", 0.8602, 0.6657, 0.6567], ["O", 0.9915, 0.9612, 0.6555], ["O", 0.0334, 0.1712, 0.908], ["O", 0.5549, 0.9415, 0.7577], ["O", 0.6831, 0.0178, 0.9147], ["O", 0.106, 0.4799, 0.8098], ["Ti", 0.8313, 0.0001, 0.6792], ["O", 0.8476, 0.7891, 0.9128], ["O", 0.6623, 0.7189, 0.8542], ["O", 0.0419, 0.9991, 0.9607], ["Ti", 0.7013, 0.4672, 0.8366], ["O", 0.3523, 0.802, 0.9143], ["Ti", 0.2779, 0.5198, 0.825], ["O", 0.2278, 0.0677, 0.794], ["O", 0.9932, 0.4942, 0.8614], ["Ti", 0.5321, 0.8387, 0.7906], ["Ti", 0.9907, 0.3376, 0.6805], ["O", 0.4429, 0.9646, 0.6574], ["Ti", 0.1784, 0.1626, 0.9395], ["Ti", 0.3891, 0.0594, 0.8019], ["Ti", 0.847, 0.1182, 0.8924], ["O", 0.3764, 0.1868, 0.6554], ["O", 0.6383, 0.5046, 0.9124], ["O", 0.7698, 0.3804, 0.7531], ["O", 0.8877, 0.9874, 0.8692], ["O", 0.8867, 0.6509, 0.7073], ["O", 0.1576, 0.3678, 0.6557], ["O", 0.6593, 0.5396, 0.8067], ["O", 0.4486, 0.4742, 0.6575], ["Ti", 0.0226, 0.0949, 0.7315], ["O", 0.0494, 0.7028, 0.9098], ["O", 0.8426, 0.7004, 0.9608], ["O", 0.1439, 0.8219, 0.6528], ["O", 0.1366, 0.7946, 0.9593], ["O", 0.37, 0.5088, 0.7136], ["O", 0.9848, 0.1908, 0.7021], ["Ti", 0.6783, 0.6647, 0.9338], ["Ti", 0.5114, 0.8398, 0.935], ["Ti", 0.9223, 0.3481, 0.8341], ["O", 0.9279, 0.9305, 0.7064], ["O", 0.3373, 0.1998, 0.9604], ["O", 0.3106, 0.4615, 0.7925], ["Ti", 0.7964, 0.4828, 0.6815], ["O", 0.5459, 0.0039, 0.9592], ["Ti", 0.873, 0.0407, 0.8002], ["O", 0.1497, 0.507, 0.9159], ["O", 0.5182, 0.4176, 0.7543], ["O", 0.3395, 0.2846, 0.7079], ["Ti", 0.1995, 0.7725, 0.7397], ["Ti", 0.5837, 0.2951, 0.7459], ["O", 0.152, 0.8303, 0.7037], ["Ti", 0.624, 0.5853, 0.7706], ["O", 0.2308, 0.6315, 0.7563], ["Ti", 0.2949, 0.8283, 0.6745], ["O", 0.397, 0.8923, 0.8041], ["O", 0.8661, 0.3744, 0.707], ["Ti", 0.0197, 0.3573, 0.9378], ["O", 0.8982, 0.8951, 0.8139], ["B", 0.8739, 0.3764, 0.7378], ["O", 0.3519, 0.2992, 0.9115], ["O", 0.3586, 0.4973, 0.862], ["Ti", 0.0303, 0.6712, 0.8697], ["Ti", 0.5467, 0.9849, 0.7209], ["O", 0.1442, 0.0418, 0.7442], ["Ti", 0.5104, 0.7035, 0.8691], ["Ti", 0.6827, 0.1772, 0.9363], ["Ti", 0.3729, 0.3389, 0.8723], ["O", 0.0409, 0.8771, 0.8635], ["Ti", 0.9954, 0.8225, 0.6798], ["O", 0.369, 0.8271, 0.7118], ["O", 0.8454, 0.2182, 0.9629], ["O", 0.8352, 0.2026, 0.8604], ["O", 0.1365, 0.2951, 0.9594], ["O", 0.2065, 0.7569, 0.8551], ["O", 0.9313, 0.4479, 0.6556], ["O", 0.6476, 0.3079, 0.9617], ["O", 0.7009, 0.0015, 0.7038], ["O", 0.6363, 0.7944, 0.9593], ["O", 0.8686, 0.1642, 0.6551], ["B", 0.8966, 0.6702, 0.7377], ["O", 0.0164, 0.6905, 0.7509], ["O", 0.5337, 0.3671, 0.856], ["O", 0.322, 0.6795, 0.6569], ["O", 0.2723, 0.9356, 0.7611], ["O", 0.9623, 0.2137, 0.8134], ["O", 0.4055, 0.0525, 0.8419], ["O", 0.8512, 0.6326, 0.8525], ["O", 0.5224, 0.8736, 0.8675], ["O", 0.656, 0.3894, 0.6529], ["O", 0.194, 0.3201, 0.7426], ["O", 0.139, 0.4964, 0.697], ["Ti", 0.2936, 0.5188, 0.6787], ["O", 0.2155, 0.191, 0.8583], ["Ti", 0.0772, 0.0477, 0.8795], ["Ti", 0.9991, 0.8232, 0.9355], ["O", 0.6877, 0.963, 0.8088], ["O", 0.5478, 0.7085, 0.9098], ["O", 0.5719, 0.2208, 0.9138], ["O", 0.0412, 0.5047, 0.9617], ["O", 0.9034, 0.0575, 0.7605], ["Ti", 0.1575, 0.4543, 0.7677], ["B", 0.3056, 0.37, 0.7235], ["B", 0.2066, 0.0156, 0.7662], ["O", 0.1414, 0.0072, 0.9136], ["O", 0.4128, 0.7038, 0.8268], ["O", 0.3486, 0.7048, 0.9608], ["O", 0.7927, 0.6732, 0.7525], ["O", 0.5492, 0.5029, 0.9605], ["O", 0.5561, 0.7027, 0.7745], ["Ti", 0.8578, 0.8182, 0.8493], ["O", 0.6355, 0.4067, 0.7045], ["O", 0.5337, 0.1416, 0.7216], ["Ti", 0.5316, 0.3445, 0.9337], ["O", 0.7767, 0.3656, 0.8221], ["Ti", 0.1932, 0.6737, 0.9343], ["Ti", 0.3856, 0.878, 0.8457], ["Ti", 0.4723, 0.3372, 0.6775], ["O", 0.9802, 0.3751, 0.7522], ["O", 0.861, 0.2817, 0.9132], ["O", 0.524, 0.1983, 0.7814], ["O", 0.7065, 0.8657, 0.6558]]}, "definitions": "The barrier for holes is the channel's valence edge less the insulator's, and that for electrons is the insulator's conduction edge less the channel's. By our own rule, the glass's valence edge passes over one filled level for every 20 anions, which in oxides usually puts it 0.2 to 0.7 eV under the highest, and with nitrogen can put it further. Its conduction edge passes over up to as many empty levels that are spread over fewer than ten atoms.", "run_times": ["r²SCAN and HSE06 on the channel's crystal (4 atoms): 11 s on 16 vCPUs (Intel Xeon).", "melt, quench and vibrations of the glass with PET-MAD, 6 runs (106 atoms): 2,119 to 2,227 s each on 4 vCPUs (AMD EPYC).", "r²SCAN relaxation of the glass in the DFT code, 6 runs (106 atoms): 169 to 763 s each on 16 vCPUs (AMD EPYC, Intel Xeon).", "levels of the glass in the DFT code, once with HSE06 and twice with dielectric-dependent PBE0, 6 runs (106 atoms): 281 to 658 s each on 16 vCPUs (AMD EPYC, Intel Xeon).", "melt and quench of the insulator on the channel with PET-MAD, 10 runs (289 atoms): 703 to 2,804 s each on 16 vCPUs (AMD EPYC, Intel Xeon).", "r²SCAN relaxation of the stack in the DFT code, 10 runs (379 atoms): 392 to 1,318 s each on 16 vCPUs (AMD EPYC, Intel Xeon)."]}